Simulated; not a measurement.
{"material": "amorphous Si₈₉Al₁₁ oxynitride with 39% N", "nominal_atomic_percent": {"Al": 4.19, "N": 24.16, "O": 37.79, "Si": 33.87}, "how_its_cells_were_made": "The learned potential PET-MAD-S 1.6 cooled 6 melts of about 100 atoms (starting temperature 3800 to 4400 K) at 84 to 96 K/ps, with its pressure corrected to DFT's, to 45% of their starting temperature, and then to 300 K in a few ps. VASP, in r²SCAN+rVV10 without spin, then relaxed each glass's atoms and volume at 0 K. Springs kept the hot anions from pairing. So fast a quench leaves more disorder than a real glass has, and the composition may really crystallise or unmix.", "cell": "Number 1 of 6. One cell's values scatter about the glass's.", "atoms_in_the_cell": {"Al": 4, "N": 24, "O": 38, "Si": 34}, "structure": {"method": "A learned potential's quench, last relaxed in r²SCAN+rVV10 by our DFT code.", "cubic_cell_side_angstrom": 10.678, "positions_angstrom": {"Al": [[8.24, 3.15, 2.88], [3.27, 5.09, 5.78], [9.88, 9.42, 4.74], [2.02, 0.63, 0.49]], "N": [[4.36, 1.9, 3.49], [1.63, 8.14, 1.89], [10.17, 9.79, 2.89], [9.62, 0.46, 0.31], [7.46, 1.01, 9.6], [3.62, 10.43, 8.66], [1.13, 0.39, 7.67], [9.67, 3.01, 10.12], [10.45, 3.27, 4.89], [0.65, 5.0, 0.65], [7.86, 9.78, 1.27], [3.32, 5.98, 1.55], [8.62, 5.41, 9.59], [10.1, 0.5, 5.31], [3.77, 7.18, 3.71], [7.24, 3.24, 8.61], [1.44, 9.76, 10.23], [5.46, 4.91, 3.16], [1.39, 5.51, 5.89], [6.6, 6.48, 5.45], [2.72, 3.44, 5.29], [0.48, 8.02, 4.42], [3.97, 6.28, 6.92], [7.73, 3.92, 4.51]], "O": [[7.17, 8.62, 6.99], [0.2, 5.23, 8.73], [5.31, 4.48, 5.85], [5.62, 10.27, 2.32], [8.34, 8.62, 4.67], [1.58, 1.45, 4.06], [4.25, 3.41, 1.34], [2.05, 8.35, 7.94], [9.32, 1.58, 2.95], [9.68, 9.55, 7.07], [3.5, 0.53, 1.26], [3.49, 8.74, 5.98], [0.85, 3.09, 7.31], [5.93, 9.44, 10.42], [9.38, 1.49, 7.82], [3.52, 9.95, 3.66], [5.83, 7.58, 1.85], [9.3, 7.19, 7.57], [9.06, 4.64, 6.89], [3.17, 2.25, 7.96], [3.58, 0.86, 5.87], [3.71, 8.62, 0.15], [4.71, 8.14, 8.4], [5.86, 4.79, 10.39], [1.13, 5.79, 3.21], [3.17, 4.5, 9.97], [1.34, 1.86, 9.8], [6.48, 5.79, 8.09], [9.65, 5.81, 4.71], [5.73, 8.88, 4.71], [4.95, 2.4, 9.8], [6.7, 2.69, 2.2], [5.6, 1.22, 7.57], [8.46, 9.1, 9.32], [1.94, 6.94, 10.13], [9.36, 4.37, 2.23], [9.91, 7.02, 2.07], [0.91, 1.66, 1.43]], "Si": [[8.56, 2.23, 9.02], [2.42, 6.87, 2.69], [10.24, 0.4, 6.97], [4.13, 8.71, 4.51], [1.94, 9.86, 8.59], [4.55, 3.8, 10.5], [1.14, 3.8, 5.84], [9.15, 4.36, 5.29], [7.05, 4.81, 9.25], [6.19, 1.91, 8.91], [6.27, 9.15, 1.37], [7.01, 8.16, 5.4], [3.49, 7.84, 7.33], [0.47, 6.41, 4.83], [0.13, 8.27, 2.72], [10.14, 4.66, 10.09], [10.62, 1.82, 0.16], [2.3, 5.55, 0.19], [6.4, 4.96, 4.62], [9.45, 5.69, 8.07], [1.61, 1.98, 8.16], [8.57, 8.61, 7.8], [8.19, 10.35, 10.34], [4.25, 0.35, 2.66], [9.2, 0.02, 1.93], [5.21, 3.19, 2.61], [4.54, 9.23, 9.58], [3.07, 1.91, 4.68], [4.79, 6.39, 2.45], [10.48, 5.49, 2.07], [4.01, 0.94, 7.44], [2.1, 8.36, 0.25], [5.6, 5.89, 6.76], [10.63, 1.66, 4.23]]}}, "density": {"method": "The volume that VASP's r²SCAN+rVV10 gave after the learned potential's quench.", "known_error": "It was 4% from the measured density (root mean square) in 45 oxide glasses and dense films.", "g_per_cm3": 2.74}, "thermal_conductivity": {"method": "Calculated by the harmonic theory of Allen and Feldman, in r²SCAN+rVV10 without spin, by our plane-wave PAW DFT code. That relaxed the cell's atoms again at its volume, to 0.003 eV/Å, and found its force constants by perturbation theory, at 500 eV and Γ. They were interpolated to 4×4×4 wavevectors, with the long-ranged forces of the Born charges. A mode's diffusivity sums its couplings to the others by the heat flux, and we gave that sum's delta function a Gaussian's standard deviation of 1.7 meV, which is four spacings of the lower half of the modes. The modes have Bose–Einstein statistics, and the structure is frozen at every temperature. Anharmonicity, the long free paths of sound waves, any electrons' heat and a film's interfaces are left out.", "known_error": "It usually reads low, and it failed its check on films. For about 55 bulk oxide glasses at room temperature, it gave a median 0.8 of the measured value, and 0.65 to 1.1 for eight in ten. About a quarter of those were measured as diffusivities, which we multiplied by our own heat capacities. For 19 oxide and nitride films the median was 0.8 too, but that range was 0.5 to 1.6, and it predicted the changes between one laboratory's films no better than assuming none. In–Zn and In–Ga–Zn oxides read 0.45 to 0.75, and no oxide of Hf or Zr could be checked. Other temperatures are nearly unchecked, and the cold values can be much lower still, as Si₃N₄'s was at 100 K.", "cautions": ["Some of these results are doubtful; see the notes after them."], "at_300_k_w_per_m_k": 1.09, "along_x_y_and_z_at_300_k_w_per_m_k": [1.12, 1.06, 1.09], "by_temperature_w_per_m_k": {"100 K": 0.447, "150 K": 0.68, "200 K": 0.855, "250 K": 0.988, "300 K": 1.09, "400 K": 1.23, "500 K": 1.32, "600 K": 1.37}, "notes_on_the_results": {"cautions": ["In this cell, halving or doubling the Gaussian changes the value at 100 K by 10%."]}}, "dielectric_response": {"method": "Perturbation theory in r²SCAN+rVV10 by our DFT code, on a shifted 2×2×2 mesh, with the ions' part from the harmonic modes at Γ. One soft mode can dominate that part in a cell.", "known_error": "These weren't themselves checked against measurements. In 356 oxide cells both constants were a median 2% above those of a method in VASP, whose static constant erred by about 25% against measured oxides. That one was 1.6 to 1.8 times too high for five of nine films with much La or Zr, and only 0.4 to 0.6 of the four highest measured constants, those of Nb₂O₅, SrTa₂O₆, LaLuO₃ and a bismuth borate.", "electronic_dielectric_constant": 2.95, "static_dielectric_constant": 6.04, "mean_born_charges_e": {"Al": 2.76, "N": -2.14, "O": -1.81, "Si": 3.21}}, "run_times": ["r²SCAN+rVV10 relaxation, perturbation theory with a field and Allen–Feldman sums in our DFT code (100 atoms): 349 s on 16 vCPUs (AMD EPYC)."]}